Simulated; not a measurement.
{"formula": "C9H12BIO5", "space_group": "P-1", "property": "effective masses", "method": {"name": "r²SCAN+rVV10 without spin–orbit coupling or phonons, as the bare bands' conductivity masses, averaged over each edge's carriers at 300 K", "program": "The DFT code and BoltzTraP2 26.3.1"}, "notes": ["A carrier's mass is the harmonic mean over directions.", "The distance to the next band is the least at one k-point, among the states within 0.1 eV of the edge.", "A density-of-states mass gives the effective density of states at 300 K, and can lie under the conductivity mass where a band isn't parabolic.", "Spin–orbit coupling on its heavy atoms can change the masses markedly.", "Values are capped at 50 mₑ. A heavier mass is only rough, and the interpolation's noise can make it far too light.", "Coordinates of k are in the reciprocal axes of the conventional cell.", "The remaining notes are on the crystal's structure and ground state.", "In a crystal of molecules, the gap in r²SCAN+rVV10 was typically 35 to 45% narrower than by G₀W₀ in our tests."], "caution": "Some of these results are doubtful; see the notes after them.", "values": {"electron_mass_mₑ": 17, "electron_masses_by_direction_mₑ": {"at 13° from [1−11]": 14, "at 16° from [10−1]": 16, "at 12° from [110]": 27}, "electron_density_of_states_mass_mₑ": 13, "effective_density_of_conduction_states_at_300_K_per_cm3": 1.2e+21, "conduction_bottom_at": "Γ", "distance_to_the_next_conduction_band_eV": 0.01, "hole_mass_mₑ": 3.6, "hole_masses_by_direction_mₑ": {"at 17° from the normal to the ab plane": 1.6, "at 11° from b": 5.0, "at 2° from the normal to the bc plane": "over 50"}, "hole_density_of_states_mass_mₑ": 5.1, "effective_density_of_valence_states_at_300_K_per_cm3": 2.9e+20, "valence_top_at": "Γ", "distance_to_the_next_valence_band_eV": 0.22}, "structure": {"cell": {"a": 7.189, "b": 9.315, "c": 9.596, "alpha": 61.56, "beta": 78.19, "gamma": 88.72}, "sites": [["C", "2i", 0.0209, 0.2801, 0.3408], ["C", "2i", 0.0637, 0.7102, 0.9347], ["C", "2i", 0.1165, 0.2507, 0.1002], ["C", "2i", 0.1601, 0.2473, 0.2369], ["C", "2i", 0.1566, 0.6736, 0.6949], ["C", "2i", 0.1963, 0.6704, 0.8337], ["C", "2i", 0.2369, 0.0895, 0.9731], ["C", "2i", 0.2737, 0.6701, 0.1095], ["C", "2i", 0.3828, 0.0548, 0.3272], ["H", "2i", 0.1259, 0.1035, 0.9066], ["H", "2i", 0.2008, 0.9794, 0.0917], ["H", "2i", 0.2665, 0.6782, 0.2198], ["H", "2i", 0.2899, 0.9818, 0.4471], ["H", "2i", 0.3028, 0.546, 0.1326], ["H", "2i", 0.3285, 0.4014, 0.7996], ["H", "2i", 0.3343, 0.6357, 0.8619], ["H", "2i", 0.3739, 0.0825, 0.9036], ["H", "2i", 0.3627, 0.0048, 0.2488], ["H", "2i", 0.3863, 0.7572, 0.0108], ["H", "2i", 0.4676, 0.6391, 0.3953], ["H", "2i", 0.4689, 0.9479, 0.6628], ["B", "2i", 0.3126, 0.6122, 0.599], ["O", "2i", 0.0906, 0.7077, 0.0712], ["O", "2i", 0.2607, 0.2309, 0.9937], ["O", "2i", 0.3411, 0.2234, 0.2603], ["O", "2i", 0.3888, 0.4671, 0.6844], ["O", "2i", 0.3771, 0.6981, 0.4364], ["I", "2i", 0.1009, 0.2645, 0.5465]], "relaxed_in": "r²SCAN+rVV10", "starting_structure": "a measured one from the Crystallography Open Database"}, "ground_state": {"method": "r²SCAN+rVV10", "program": "dft", "energy_above_hull_meV_per_atom": 272, "magnetic_order": "none"}, "notes_on_the_results": {"notes": ["Holes, whose edge lies at Γ: 1.58 mₑ at 17° from the normal to the ab plane, 5.00 at 11° from b and 96 at 2° from the normal to the bc plane, with a harmonic mean of 3.56. Their density-of-states mass, with all bands and valleys, is 5.08 mₑ. At the edge's own wavevector, the next band lies 0.42 eV lower. Among the states within 0.1 eV of the edge, that vertical distance falls to about 0.22 eV.", "With spin–orbit coupling the conduction bottom is at a point near k = (0.08, −0.08, 0.17), so the electrons' masses may differ from these.", "The remaining notes are on the crystal's structure and ground state.", "Its volume ends 6% smaller than in the measured structure from which it began. The calculation leaves out thermal and zero-point expansion."], "on_the_method": {"known_error": "We have no test on crystals of molecules or on bands as narrow as its electrons' and holes', whose masses depend strongly on the functional, and whose real carriers often hop as small polarons."}}, "run_times": {"this_property": ["r²SCAN+rVV10 single point with band energies, 6 runs (56 atoms, 24 k-points): from 7 s (bands at 1 k-point) to 32 s (bands at 320 k-points) on 16 vCPUs, summing to 2.3 min.", "BoltzTraP2, band interpolation and Boltzmann transport (56 atoms, 7 bands, 382 irreducible k-points): 5 s on 4 vCPUs (Intel Xeon).", "Together these used 37 vCPU-minutes."]}}